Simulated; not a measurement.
{"what": "Modifying a surface, as before an etch: O replaced by 2 F, on fluorinated wurtzite ZnO(0001), with 5.6 bridging F per nm²", "coverage": "4 exchanges in the cell, which is 3.7 per nm², or 1/3 for each (1×1) cell of the unreconstructed face", "series": "The coverage changes, through 1, 2, 3, 4 and 6 in the cell.", "method": "Plane-wave PAW DFT in our DFT code, with a smooth cutoff centred on 570 eV, a Γ-centred 2×2 mesh, a dipole correction, and Gaussian smearing of 0.02 eV, extrapolated to zero. Slabs and gases were relaxed in r²SCAN+rVV10. RPBE, rev-vdW-DF2 and HSE06 are single points on the r²SCAN+rVV10 structures and lattice, and of those only rev-vdW-DF2 has dispersion. The cell keeps the untreated lattice, so a modified layer can be strained. Energies have no zero-point, thermal or spin–orbit terms, and none is a barrier. Each slab's energy had a search for lower electronic states, spin-polarised ones included (a lighter one in HSE06). Each gas is the lowest of a few shapes, in each functional's own lowest spin, which needn't be the measured ground state.", "starting_surface": "Zn₄₈F₆H₆O₄₈, over 108.1 Å². The slab was cut from the bulk crystal, with 4 bilayers, of which the lowest 2 are held. It has one F for every two top Zn, at places that were sought with the learned potential PET-MAD and ranked in r²SCAN+rVV10. Its back has H on half of the O, which fills its bands. The slab is undoped, so the field of the crystal's spontaneous polarisation isn't screened by carriers.", "search": "Basin hopping with short anneals, on the learned potentials PET-MAD-XS and PET-MAD-S (1.6), which have no spin, tried 9,541 structures, with the added atoms on the surface, in its bonds and beneath it. From the lowest, 200 more were tried on another learned potential. The surface's own atoms could move, but none was added or lost beyond the exchange, which fixes only the net composition. A structure didn't count if a molecule had come off, if two like added atoms had bonded, if one lay among the held atoms, or if it stood over 6 Å above the starting top. DFT calculated 17 of them and relaxed 16, with PET-MAD-S choosing the optimiser's steps. The lowest in this cell needn't be the real surface's form, nor one that it can reach.", "known_errors": "This surface's values haven't been checked against measurements. On elemental metals, r²SCAN+rVV10 overbound 14 measured adatoms by a mean 12% of their bonds (0.41 eV), and RPBE erred by 5%. Against nine measured enthalpies of reactions among main-group gases, the bare electronic energies were off by a mean 2% (0.16 eV) in r²SCAN+rVV10, 8% in RPBE, 5% in rev-vdW-DF2 and 2% in HSE06. Against four of tungsten's fluorides, which also lack spin–orbit coupling, r²SCAN+rVV10 overbound by a mean 7% (0.9 eV). Removal energies haven't been checked against measurements, and aren't etch rates. They can jump by several eV between coverages, with how well the hole heals. Of about 1,600 whose remaining atoms another calculation also reached, a fifth were over 10% lower with the rest in its lowest known form. RPBE's removal energies can be far below the others'. In one test each on Si, TiN and HfO₂, relaxing the slabs in RPBE at its own volume raised them by 1, 5 and 19% (up to 0.65 eV), which closed under a fifth of that difference. A second search, twice as hard and from another seed, ended over 0.05 eV a cell above or below the first in 3 of 78 plain overlayers, and in 33 of 76 rebuilt layers. Those 33 differed by a median 3% of the mean reaction energy (0.04 eV), and four by over 10%. On the same structures and one k-point, VASP differed from our DFT code by a mean 0.7% in both 173 reaction energies (0.01 eV) and 100 removal energies (0.03 eV). Lower structures can still have been missed. A rebuilt layer's shift of levels depends on the structure that its search ended in, which all the methods share. In 76 such layers a second search moved it by a mean 22% (0.24 eV) in r²SCAN+rVV10, and by up to 2 eV, with a change of sign. It moved 78 plain overlayers' shifts by a mean 4%, and seven of those by 0.05 to 0.5 eV.", "lowest_structure_in_r²SCAN+rVV10": "Back bonds broken in the cell, besides those of the atoms that were exchanged: 0. Added atoms that lie beneath a neighbour: 4.", "reaction_energies_eV (negative is downhill)": [{"reaction": "O(surface) + 2 HF(g) → 2 F(surface) + H₂O(g)", "mean_from_the_starting_surface": {"r²SCAN+rVV10": -1.79, "RPBE": -1.25, "rev-vdW-DF2": -1.45, "HSE06": -1.54}, "methods_on_its_sign": "they agree", "mean_from_3_to_4_in_the_cell": {"r²SCAN+rVV10": -1.66, "RPBE": -1.12, "rev-vdW-DF2": -1.34, "HSE06": -1.41}}, {"reaction": "O(surface) + F₂(g) → 2 F(surface) + 1/2 O₂(g)", "mean_from_the_starting_surface": {"r²SCAN+rVV10": -4.93, "RPBE": -4.29, "rev-vdW-DF2": -4.45, "HSE06": -4.74}, "methods_on_its_sign": "they agree"}], "taking_off_an_atom": {"about": "The energy to take one atom of the surface into the gas, alone or with ligands from within 5 Å. PET-MAD-S ranked up to 12 unlike atoms that have enough within that reach, mostly with only their own and the nearest others, and DFT relaxed what the easiest of those left behind. That had no further search, so each value is an upper bound on its reaction's energy in this cell. A lone atom was taken from a modified site. Bonds and moves are net changes, since a like atom can drop into the hole. Only these products were tried.", "from_this_surface": [{"leaves_as": "ZnF₂(g)", "its_unpaired_electrons_in_r²SCAN+rVV10": 0, "energy_eV": {"r²SCAN+rVV10": 3.9, "RPBE": 1.92, "rev-vdW-DF2": 3.09, "HSE06": 2.95}, "methods_on_the_sign": "they agree", "bonds_cut": {"Zn–O": 1, "Zn–F": 7}, "its_ligands": "It had 2 of its 2 ligands already.", "atoms_tried": 12, "largest_move_of_the_rest_Å": 0.6}]}, "the_modified_layer": {"about": "All in r²SCAN+rVV10, as means over each group. For the surface's own atoms, two numbers are the values before and after the modification. Bonds are judged by distance. A back bond joins two of the starting surface's atoms, other than H and terminal groups, and counts as broken once it's 25% longer or another atom has gone into it. ICOHP (more negative for a stronger covalent bond, and not a bond energy) and the bond order ICOBI come from our DFT code's own, still provisional projection, and compare only between bonds of the same elements. Bader's charges are left out where their basins are in doubt. Löwdin's depend on the projection, and show only trends.", "added_atoms": [{"atoms": "4 F, bonded to 4 Zn, with at least one of those over 0.6 Å above it", "height_over_those_Å": -0.37, "Bader_charge_e": -0.79, "Löwdin_charge_e": -0.73, "F–Zn": {"length_Å": 2.189, "range_Å": [1.96, 2.37], "ICOHP_eV": -0.88, "ICOBI": 0.09}}, {"atoms": "4 F, bonded to 3 Zn", "height_over_those_Å": 0.87, "Bader_charge_e": -0.76, "Löwdin_charge_e": -0.71, "F–Zn": {"length_Å": 2.087, "range_Å": [1.95, 2.26], "ICOHP_eV": -1.19, "ICOBI": 0.14}}], "lowest_and_highest_added_atom_over_the_starting_top_Å": [-2.04, 0.06], "mean_distance_to_the_nearest_like_added_atom_Å": {"F": 2.64}, "the_surface's_atoms": [{"atoms": "5 Zn, bonded to 1 F of the added atoms", "rise_Å": -0.13, "Bader_charge_e": [1.29, 1.33], "change_of_Löwdin_charge_e": 0.02, "back_bonds_an_atom": {"before": 4.0, "kept": 3.2, "lost_in_the_exchange": 0.8}, "kept_back_bonds": {"to": "F, O", "length_Å": [1.976, 1.968], "ICOHP_eV": [-1.98, -2.06], "ICOBI": [0.249, 0.26]}}, {"atoms": "2 Zn, bonded to 2 F of the added atoms", "rise_Å": 0.21, "Bader_charge_e": [1.35, 1.42], "change_of_Löwdin_charge_e": 0.02, "back_bonds_an_atom": {"before": 4.5, "kept": 3.5, "lost_in_the_exchange": 1.0}, "kept_back_bonds": {"to": "F, O", "length_Å": [2.045, 2.034], "ICOHP_eV": [-1.58, -1.6], "ICOBI": [0.203, 0.204]}}, {"atoms": "5 Zn, bonded to 3 F of the added atoms", "rise_Å": 0.37, "Bader_charge_e": [1.35, 1.46], "change_of_Löwdin_charge_e": 0.05, "back_bonds_an_atom": {"before": 4.6, "kept": 3.0, "lost_in_the_exchange": 1.6}, "kept_back_bonds": {"to": "F, O", "length_Å": [2.063, 2.033], "ICOHP_eV": [-1.45, -1.52], "ICOBI": [0.181, 0.188]}}, {"atoms": "1 Zn, bonded to 4 F of the added atoms", "rise_Å": 0.54, "Bader_charge_e": [1.32, 1.47], "change_of_Löwdin_charge_e": 0.06, "back_bonds_an_atom": {"before": 4.0, "kept": 2.0, "lost_in_the_exchange": 2.0}, "kept_back_bonds": {"to": "F, O", "length_Å": [1.999, 1.997], "ICOHP_eV": [-1.64, -1.67], "ICOBI": [0.202, 0.207]}}], "broken_back_bonds_in_the_cell": 0}, "levels_eV": {"about": "The edges are the highest filled and lowest empty levels on the mesh, from the vacuum over the top face. The whole slab's are often states of its untreated back, so the upper half's take only levels with a third or more of their weight above about the starting slab's middle, and can jump by 1 eV or more as a level crosses that share. They are a thin slab's, which may be surface states, and aren't the bulk's ionisation energy or electron affinity.", "edges": {"r²SCAN+rVV10": {"before": {"whole_slab": [-6.83, -5.19], "upper_half": [-6.83, -5.19]}, "after": {"whole_slab": [-7.44, -5.75], "upper_half": [-7.44, -5.75]}}, "HSE06": {"before": {"whole_slab": [-7.66, -4.72], "upper_half": [-7.66, -4.72]}, "after": {"whole_slab": [-8.37, -5.38], "upper_half": [-8.37, -5.38]}}}, "rise_of_the_vacuum_level_over_the_held_atoms'_potential": {"r²SCAN+rVV10": 0.65, "RPBE": 0.6, "rev-vdW-DF2": 0.58, "HSE06": 0.75}}, "other_structures": {"others_that_r²SCAN+rVV10_relaxed_to_within_0.01_to_0.2_eV_a_cell": 8, "some_with_other_sites_or_bonds (which needn't be the next lowest)": [{"r²SCAN+rVV10_energy_above_this_one_eV_a_cell": 0.34, "added_atoms": "3 F bonded to 4 Zn, with at least one of those over 0.6 Å above it; 2 F bonded to 2 Zn; 2 F bonded to 3 Zn; 1 F bonded to 3 Zn, with at least one of those over 0.6 Å above it. Broken bonds of the surface's own: 0."}]}, "structure": {"about": "Relaxed in r²SCAN+rVV10, in Cartesian Å, and without its 54 deepest atoms.", "cell": [[11.174, 0.0, 0.0], [-5.587, 9.677, 0.0], [0.0, 0.0, 30.0]], "added": ["F -2.82 7.86 12.70", "F 8.07 1.70 12.64", "F 8.08 4.80 12.57", "F 2.82 8.19 12.54", "F 7.28 6.49 10.68", "F 7.36 0.02 10.68", "F 7.19 3.20 10.68", "F 4.62 8.16 10.60"], "others": ["F -0.04 6.24 12.80", "F 11.02 0.01 12.77", "F -0.09 3.15 12.71", "F 5.38 3.23 12.71", "F 0.02 9.48 12.69", "F 5.47 6.68 12.61", "Zn -4.62 8.24 11.93", "Zn 6.24 1.54 11.89", "Zn 9.22 0.17 11.84", "Zn 6.27 4.89 11.84", "Zn 0.80 7.83 11.76", "Zn -1.84 6.35 11.73", "Zn 9.25 3.22 11.70", "Zn 0.71 4.75 11.54", "Zn 3.68 6.56 11.51", "Zn 0.71 1.64 11.51", "Zn -1.84 9.45 11.42", "Zn 3.77 3.20 11.28", "O 1.83 0.06 10.92", "O 1.87 3.20 10.90", "O 1.84 6.33 10.88", "O 4.57 1.49 10.80", "O 4.57 4.93 10.80", "O 10.03 1.59 10.76", "O -1.12 4.76 10.75", "O -0.94 7.88 10.73", "Zn -3.78 9.67 8.96", "Zn 1.78 6.38 8.94", "Zn 1.80 3.19 8.92", "Zn 10.14 1.60 8.85", "Zn 4.55 1.54 8.84", "Zn 4.55 4.83 8.84", "Zn -1.03 4.80 8.84", "Zn -1.01 7.99 8.82", "Zn 7.40 6.43 8.73", "Zn 1.78 9.63 8.72", "Zn 7.38 3.19 8.72", "Zn 4.57 8.05 8.62", "O 0.86 1.58 8.24", "O 0.86 4.79 8.22", "O 6.47 8.07 8.22", "O 6.43 4.82 8.21", "O 0.88 7.99 8.21", "O 6.42 1.57 8.21", "O 3.65 3.19 8.18", "O -1.96 9.61 8.16", "O 3.62 6.43 8.15", "O 9.21 3.19 8.13", "O 3.63 9.67 8.13", "O -1.95 6.40 8.12"]}, "run_times": ["r²SCAN+rVV10 relaxation of the starting surface in our DFT code, with other functionals' single points (108 atoms): 796 s on 16 vCPUs (AMD EPYC).", "r²SCAN+rVV10 relaxations of a gas in our DFT code, with other functionals' single points, 5 runs (2 to 3 atoms): 143 to 1,851 s each on 8 vCPUs (AMD EPYC, Intel Xeon).", "r²SCAN+rVV10 relaxations with the treatment undone, in our DFT code (108 atoms): 396 s on 16 vCPUs (Intel Xeon).", "HSE06 single points in our DFT code, from r²SCAN+rVV10's states (108 atoms): 33 s on one H200.", "basin hopping on the learned potentials PET-MAD-XS and PET-MAD-S (1.6), 2 runs (112 atoms): 1,301 to 1,372 s each on 16 vCPUs (AMD EPYC, Intel Xeon).", "random changes to structures, with no calculation: 11 s on 4 vCPUs (AMD EPYC).", "relaxations with a learned potential, and not DFT (112 atoms): 28 s on one shared H100.", "r²SCAN+rVV10 relaxations of a coverage's candidates in our DFT code, with other functionals' single points (112 atoms): 1,605 s on 16 vCPUs (AMD EPYC).", "r²SCAN+rVV10 relaxations of the surfaces that products leave behind, in our DFT code, with other functionals' single points (109 atoms): 1,147 s on 16 vCPUs (AMD EPYC).", "HSE06 single points in our DFT code, from r²SCAN+rVV10's states (112 atoms): 1,922 s on 32 vCPUs (AMD EPYC 9755)."]}